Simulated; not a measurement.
{"formula": "RbNbO3", "space_group": "P4mm", "property": "point defect", "of": {"defect": "W on Nb's site"}, "method": {"name": "HSE06 supercell at one k-point, with the atoms held where r²SCAN left them after a search in PBEsol, and corrected for its size", "program": "VASP 6.6.1, with our DFT code for the band gap and the permittivities, and pydefect 0.10.1 for the correction"}, "notes": ["Charges from +1 to −1 were calculated, in a supercell of 50 atoms whose images lie 10.2 Å apart. There, at one mean-value k-point, away from Γ, VASP relaxed ten defect structures with PBEsol, and then, with r²SCAN, the best at each charge that the defect held. A relaxation stops, often at its first step in the second functional, once it is predicted to gain under 4 meV more in the first or 8 meV in the second, and that gain is counted. One that runs out of steps may have up to 50 meV left. The size correction (after Kumagai and Oba) uses a static permittivity of 6 to 42 by axis.", "Only the nearest neighbours are listed, so longer bonds may be left out.", "A shallow level's depth isn't the hybrid's own, since the model takes its mass and permittivity from the study in r²SCAN. In such a compound of Nb, HSE06's gap may be too wide as well as too narrow, and the levels' depths err with it.", "The remaining notes are on the crystal's structure and ground state.", "The measured crystal that matches it was made under high pressure, and may be only metastable at normal pressure.", "A real form can lie above another if it is made at high pressure or temperature. DFT can also misrank two forms, as r²SCAN puts rutile above anatase, and hcp Co above bcc.", "The gap in r²SCAN is typically 20 to 30% too narrow, by our tests."], "caution": "Some of these results are doubtful; see the notes after them.", "structure": {"cell": {"a": 3.837, "c": 5.506}, "sites": [["Rb", "1a", 0, 0, 0], ["Nb", "1b", 0.5, 0.5, 0.5083], ["O", "1b", 0.5, 0.5, 0.1854], ["O", "2c", 0.5, 0, 0.5974]], "relaxed_in": "r²SCAN", "starting_structure": "a measured one from the Crystallography Open Database"}, "values": {"host_band_gap_eV": 3.06, "stable_charges": [1, 0], "transition_levels": [{"charges": "+1/0", "above_valence_band_eV": 3.05, "below_conduction_band_eV": 0.01, "kind": "shallow donor"}]}, "ground_state": {"method": "r²SCAN", "program": "our DFT code", "energy_above_hull_meV_per_atom": 19, "magnetic_order": "none"}, "notes_on_the_results": {"notes": ["VASP then ran HSE06 on two of the defect's structures and on the perfect cell, with the atoms held. Those are the states that were stable in r²SCAN or might become so, with any other spin that lay lowest in PBEsol but that neither of the two could hold, and the hybrid hasn't tested any other charge. The valence-band top is the perfect cell's highest level, moved by r²SCAN's step from its k-point to the true top, and the gap of 3.1 eV is HSE06's by our DFT code.", "As the Fermi level rises through the gap, the defect's charge goes from +1 to 0. (+1/0) is shallow: no deeper state of its electron was found, and a hydrogen-like model with a calculated band mass of 0.51 free-electron masses binds it by roughly 0.014 eV. No negative state was found to be stable in the gap.", "Counting from the valence-band top, the study from r²SCAN's energies, in the same gap, has (+1/0) shallow, about 0.014 eV from the conduction-band bottom by a hydrogen-like model.", "At a charge of +1, it has 5 O at 1.75 to 1.89 Å, where Nb had 5 O at 1.78 to 1.98 Å.", "In HSE06 some of the charge is in a band at a charge of 0, so that state is left out.", "Where W has a partly filled d or f shell, its levels are less sure, since its structures and spins come from semilocal functionals, and a hybrid too can misplace such a shell. At a charge of −1 the extra electrons spread widely from each of the search's usual starting structures that settled in PBEsol, whose conduction band lies too low. So four distorted starting structures were relaxed again at a k-point where that band lies 1.02 eV higher. None gave a settled structure with those electrons localised in the gap. A DX centre isn't ruled out.", "These further numbers aren't settled. A state at a charge of 0 isn't counted, since some of the charge is in a band. If it is counted, then by HSE06's own states, at +1 and 0, (+1/0) lies 0.49 eV below the conduction-band bottom. The energy of so spread an electron depends on the cell. At its one k-point, the perfect crystal's lowest empty level lies 0.00 eV above the conduction-band bottom, and the electron gains up to 0.16 eV by exchange with itself.", "The remaining notes are on the crystal's structure and ground state.", "The crystal's relaxation moved far from the starting structure.", "Its volume ends 17% larger and its cell's c ends 28% longer than in the measured structure from which it began, which is beyond the usual error.", "The crystal lies 19 meV per atom above another structure of this formula, a measured one (COD 1530739) in space group P-1."], "on_the_method": {"known_error": "Twenty donors' levels were 0.13 eV from measured ones on average, but the eight deeper than 0.1 eV were 0.3 off and the worst 1.2."}}, "run_times": {"this_property": ["Our DFT code, r²SCAN single point (5 atoms, 100 k-points): 6 s on 4 vCPUs (Intel Xeon).", "Our DFT code, HSE06 single point with band energies (5 atoms, 108 k-points, bands at 2 k-points): 11 s on 16 vCPUs (AMD EPYC).", "Our DFT code, r²SCAN single point with band energies (5 atoms, 216 k-points, bands at 4 k-points): 11 s on 4 vCPUs (Intel Xeon).", "Our DFT code, r²SCAN DFPT Γ-point phonons, permittivity and Born charges with their ground state (5 atoms, 100 k-points, further k-points of its own for the field's response): 63 s on 4 vCPUs (Intel Xeon).", "pydefect, finite-size charge corrections, 10 runs: 2 s each on 4 vCPUs, summing to 20 s.", "Its runs, timed or not, include those on the perfect crystal, and the semilocal search for the defect's structures."]}}